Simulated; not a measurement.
{"formula": "Zr2NbS6", "space_group": "C2/m", "property": "one free layer's structure and bands, and the energy to peel it off the crystal", "method": {"name": "r²SCAN+rVV10", "program": "dft", "known_error": "In our tests its exfoliation energies lay within the wide scatter of measurements for three crystals and 35% under the one measurement for a fourth, and of gapless layers only graphene has been compared, whose work function it put 0.3 eV too low."}, "notes": ["The layer's values leave out spin–orbit coupling.", "The shortest contact between the crystal's layers is S–S.", "The layer was relaxed with about 14 Å of vacuum between its images, keeping its symmetry, and wasn't tested for distortions or unstable vibrations. Its cell is converged to about 0.3% by its stress, with any steps made between relaxations in fixed cells.", "The space group and the ground state are the bulk crystal's, as are the sizes of the errors in the later notes, though their warnings about the method hold for the layer too."], "caution": "Some of these results are doubtful; see the notes after them.", "structure": {"free_layer": {"layer_group_in_its_standard_setting": "c2/m11", "cell": {"a": 3.559, "b": 9.466, "gamma": 100.83}, "columns": ["element", "x", "y", "height_Å"], "atoms": [["Zr", 0.1652, 0.3304, -0.016], ["Zr", 0.8348, 0.6696, 0.016], ["Nb", 0.5, 0.0, 0.0], ["S", 0.7225, 0.4451, -1.489], ["S", 0.393, 0.7861, -1.48], ["S", 0.0517, 0.1034, -1.466], ["S", 0.9483, 0.8966, 1.466], ["S", 0.607, 0.2139, 1.48], ["S", 0.2775, 0.5549, 1.489]], "relaxed_in": "r²SCAN+rVV10"}, "bulk_crystal": {"cell": {"a": 13.313, "b": 3.559, "c": 8.521, "beta": 105.58}, "sites": [["Zr", "4i", 0.3342, 0, 0.6708], ["Nb", "2a", 0, 0, 0], ["S", "4i", 0.0232, 0, 0.2985], ["S", "4i", 0.3064, 0, 0.36], ["S", "4i", 0.3652, 0, 0.9804]], "relaxed_in": "r²SCAN+rVV10", "starting_structure": "a calculated one from the Alexandria database"}}, "values": {"exfoliation_energy_meV_per_Å2": 20.3, "exfoliation_energy_meV_per_atom": 75, "exfoliation_energy_from_a_better_stacking_meV_per_Å2": 20.6, "layer_band_gap_eV": 0.0, "layer_states_at_fermi_level_per_eV_per_atom": 0.33, "layer_work_function_eV": 5.51, "layer_magnetic_order": "none", "layer_thickness_between_outermost_nuclei_Å": 2.98, "layer_strain_when_freed_percent": 0.0, "layer_spacing_in_the_crystal_Å": 5.88, "shortest_contact_between_layers_Å": 3.53}, "ground_state": {"method": "r²SCAN+rVV10", "program": "dft", "energy_above_hull_meV_per_atom": 53, "magnetic_order": "antiferromagnetic", "kind_of_order_is_decided_in_this_method": false}, "notes_on_the_results": {"notes": ["By an estimate from runs of rigid layers, the crystal would gain 0.3 meV/Å² by sliding its layers to another stacking.", "The crystal's moments died in the free layer, and its values are without them. A run can lose moments even where they would lower its energy, so the layer may still be magnetic.", "The remaining notes are on the crystal's structure and ground state.", "The magnetic order is undecided, since the lowest states are too close to rank with confidence. Only some starts reach its moments, and DFT often gives such a metal moments that the real one lacks, so this one's may not be real."]}, "run_times": {"this_property": ["r²SCAN+rVV10 single point, 18 runs: from 10 s (9 atoms, 96 k-points, cell with vacuum) to 2.1 min (18 atoms, 576 k-points, spin-polarised) on 16 vCPUs (AMD EPYC), summing to 15 min.", "r²SCAN+rVV10 relaxation in a fixed cell, 3 runs (18 atoms, 48 k-points, cell with vacuum): from 20 s to 49 s (both of those: 4 steps) on 16 vCPUs (AMD EPYC), summing to 90 s.", "r²SCAN+rVV10 single point with band energies (9 atoms, 96 k-points, bands at 114 k-points, cell with vacuum): 20 s on 16 vCPUs (AMD EPYC).", "Together these used 4.5 vCPU-hours."]}}